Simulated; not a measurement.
{"formula": "CsSrHF2", "space_group": "P4/mmm", "property": "relaxed structure and formation energy", "method": {"name": "r²SCAN", "program": "dft", "known_error": "On oxides and halides in our tests, it missed measured formation enthalpies by 0.07 eV per atom and volumes by 1% on average. Its competing phases and elements may have used any of our builds. Put on one zero, their energies agreed within 0.13 meV per atom in nine of ten, but about one magnetic run in fifty ended in another state."}, "notes": ["A learned potential took the relaxation's first steps, and DFT finished it. No distortion of lower symmetry was looked for, except any that an order of spins or orbitals brings, so the crystal may be unstable against one.", "The hull is built from a list of measured and predicted phases of these elements, in the same method. Most of those were relaxed by a learned potential and then loosely by DFT, which in a few left the potential's cell as it was.", "The formation energy leaves out zero-point energy, which matters with so much hydrogen.", "The formation energy is relative to bcc Cs, fcc Sr (ferromagnetic in r²SCAN, unlike the real metal; the moments lower that metal by about 8 meV per Sr atom), H₂ molecules and F₂ molecules.", "Our list of phases has no other structure of this formula, so none was compared.", "The gap in r²SCAN is typically 20 to 30% too narrow, by our tests."], "values": {"formation_energy_eV_per_atom": -2.609, "energy_above_hull_meV_per_atom": 40, "cohesive_energy_eV_per_atom": 3.92, "band_gap_eV": 4.42, "gap_is_direct": false, "least_direct_gap_eV": 4.55, "density_g_per_cm3": 3.94, "volume_Å3_per_atom": 21.9, "magnetic_order": "none", "dimensions_of_bonding": 3, "is_polar": false, "nearest_neighbours_Å": {"Sr–F": 2.39, "Sr–H": 2.4, "Cs–H": 3.37}, "neighbours": {"Cs": "4 H at 3.37 Å and 8 F at 3.39 Å [CsH₄F₈ cuboctahedron]", "Sr": "4 F at 2.39 Å and 2 H at 2.40 Å [SrF₄H₂ octahedron]", "H": "2 Sr at 2.40 Å (180° apart) and 4 Cs at 3.37 Å", "F": "2 Sr at 2.39 Å (180° apart) and 4 Cs at 3.39 Å"}, "lowest_mixture_of_other_formulas": [{"formula": "SrF2", "space_group": "Fm-3m", "share_of_atoms": 0.6, "formation_energy_eV_per_atom": -4.24, "structure_is_from": "the Materials Project"}, {"formula": "CsH", "space_group": "Fm-3m", "share_of_atoms": 0.4, "formation_energy_eV_per_atom": -0.26, "structure_is_from": "the Materials Project"}], "energy_above_that_mixture_meV_per_atom": 40}, "structure": {"cell": {"a": 4.772, "c": 4.808}, "sites": [["Cs", "1a", 0, 0, 0], ["Sr", "1d", 0.5, 0.5, 0.5], ["H", "1c", 0.5, 0.5, 0], ["F", "2e", 0, 0.5, 0.5]], "relaxed_in": "r²SCAN", "before_relaxation": {"source": "a calculated one from the Alexandria database", "space_group": "P4/mmm", "cell": {"a": 4.826, "c": 4.863}, "sites": [["Cs", "1a", 0, 0, 0], ["Sr", "1d", 0.5, 0.5, 0.5], ["H", "1c", 0.5, 0.5, 0], ["F", "2e", 0, 0.5, 0.5]]}}, "notes_on_the_results": {"notes": ["Through its 2 H and 4 F, Sr shares corners with 6 Sr (Sr–F/H–Sr 180°). That count leaves out Cs.", "No moments survive from a start with parallel spins.", "The band gap is indirect, from R to X. The least direct gap lies at R."]}, "run_times": {"relaxation_and_ground_state": ["The learned potential PET-MAD, first guess at the structure, which DFT may not use (5 atoms): 11 s on 4 vCPUs (AMD EPYC).", "r²SCAN single point, 2 runs (5 atoms): 4 s (320 k-points) and 8 s (5×5×5 k-mesh, spin-polarised) on 4 vCPUs.", "r²SCAN relaxation (5 atoms, 5×5×5 k-mesh, 4 steps): 5 s on 4 vCPUs (AMD EPYC).", "r²SCAN single point with band energies, 2 runs (5 atoms, 5×5×5 k-mesh): 4 s (bands at 59 k-points) and 5 s (bands at 8 k-points) on 4 vCPUs.", "Together these used 2.5 vCPU-minutes."]}}